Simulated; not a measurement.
{"formula": "EuOBr", "space_group": "P4/nmm", "property": "band gap", "method": {"name": "HSE06, without phonons or spin–orbit coupling", "program": "dft", "known_error": "We have no test on trivalent europium, whose empty 4f level may set the gap, and in our tests on three chalcogenides of divalent europium, whose gaps start from 4f levels, HSE06 was 1 to 1.5 eV narrower than the measured gap."}, "notes": ["HSE06 with spin–orbit coupling isn't set up here for magnets.", "Spin–orbit coupling, which is left out, splits a partly filled f shell, and may change this gap markedly.", "The remaining notes are on the crystal's structure and ground state.", "r²SCAN can make the volume of a compound of divalent Eu 5% too small. It also binds trivalent Eu too weakly, by about 0.6 eV for each Eu atom beyond its usual error, in our test against measurement."], "caution": "The crystal's structure or ground state is in some doubt; see the notes after the results.", "structure": {"origin_choice": 2, "cell": {"a": 3.898, "c": 8.072}, "sites": [["Eu", "2c", 0.25, 0.25, 0.1483], ["O", "2a", 0.75, 0.25, 0], ["Br", "2c", 0.25, 0.25, 0.656]], "relaxed_in": "r²SCAN+rVV10", "starting_structure": "a measured one from the Crystallography Open Database"}, "values": {"band_gap_eV": 2.32, "gap_type": "direct", "valence_top_at": "Γ", "conduction_bottom_at": "Γ", "least_direct_gap_eV": 2.32, "band_gap_with_spin_orbit_eV": null}, "ground_state": {"method": "r²SCAN+rVV10", "program": "dft", "energy_above_hull_meV_per_atom": 0, "band_gap_eV": 0.0, "magnetic_order": "ferromagnetic", "kind_of_order_is_decided_in_this_method": false}, "notes_on_the_results": {"notes": ["Both edges belong to the majority spin.", "The conduction bands are as low at Z, to within 0.01 eV.", "The structure was relaxed as a metal's, since r²SCAN+rVV10 leaves it no gap.", "The remaining notes are on the crystal's structure and ground state.", "Its Eu has a moment of about 6 μB, which marks it as trivalent, or nearly so. The real trivalent ion has no moment in its ground state, since its orbital moment, which is left out here, cancels its spin. r²SCAN+rVV10 also puts its one empty majority-spin 4f level at or just above the Fermi level, which closes any real gap or makes it far too narrow.", "The magnetic order is undecided, since the lowest states are too close to rank with confidence.", "r²SCAN puts europium's filled 4f states too high, which often closes a gap, and then makes its magnetic order unreliable. In that functional the crystal's electrons nearly fill whole bands, so the real one may well be a semiconductor.", "r²SCAN+rVV10 can choose the wrong magnetic order in a metal."]}, "run_times": {"this_property": ["HSE06 single point with band energies (6 atoms, 128 k-points, bands at 7 k-points, spin-polarised): 35 s on 16 vCPUs (AMD EPYC)."]}}